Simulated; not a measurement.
{"formula": "Y3PTe2", "space_group": "P-3m1", "property": "relaxed structure and formation energy", "method": {"name": "r²SCAN+rVV10", "program": "dft"}, "notes": ["A learned potential took the relaxation's first steps, and DFT finished it. No distortion of lower symmetry was looked for, except any that an order of spins or orbitals brings, so the crystal may be unstable against one.", "The values with spin–orbit coupling rest on a further run, with no atom moved. All the others leave it out.", "The hull is built from a list of measured and predicted phases of these elements, in the same method. Most of those were relaxed by a learned potential and then loosely by DFT, which in a few left the potential's cell as it was.", "In our tests the cohesive energies of 22 transition metals missed by 0.4 eV per atom on average, and a compound carries its elements' errors in proportion.", "The states at the Fermi level are averaged over about 0.1 eV.", "A label such as Y1 counts that element's sites, in the structure's order.", "The formation energy is relative to hcp Y (ferromagnetic in r²SCAN+rVV10, unlike the real metal; the moments lower that metal by about 40 meV per Y atom), black P (measured enthalpies usually start from red P or else from white P, which lies higher) and trigonal Te.", "Our list of phases has no other structure of this formula, so none was compared."], "values": {"formation_energy_eV_per_atom": -1.718, "energy_above_hull_meV_per_atom": 34, "cohesive_energy_eV_per_atom": 5.32, "band_gap_eV": 0.0, "states_at_fermi_level_per_eV_per_atom": 0.4, "unenhanced_sommerfeld_coefficient_mJ_per_K2_per_mol_of_atoms": 0.95, "density_g_per_cm3": 5.72, "volume_Å3_per_atom": 26.76, "magnetic_order": "none", "formation_energy_with_spin_orbit_eV_per_atom": -1.712, "band_gap_with_spin_orbit_eV": 0.0, "states_at_fermi_level_with_spin_orbit_per_eV_per_atom": 0.4, "dimensions_of_bonding": 3, "is_polar": false, "nearest_neighbours_Å": {"Y–P": 2.8, "Y–Te": 3.05}, "neighbours": {"Y1": "6 Te at 3.05 Å [YTe₆ octahedron, angles 86 to 94°]", "Y2": "3 P at 2.80 Å and 3 Te at 3.14 Å [YP₃Te₃ octahedron, angles 83 to 96°]", "P": "6 Y at 2.80 Å", "Te": "6 Y (3 at 3.05 and 3 at 3.14 Å)"}, "shortest_distances_of_other_pairs_Å": {"Y–Y": 3.74}, "lowest_mixture_of_other_formulas": [{"formula": "Y2PTe", "space_group": "P6_3/mmc", "share_of_atoms": 0.5, "formation_energy_eV_per_atom": -1.838, "structure_is_by_analogy": true}, {"formula": "Y6PTe5", "space_group": "C2/m", "share_of_atoms": 0.5, "formation_energy_eV_per_atom": -1.667, "structure_is_by_analogy": true}], "energy_above_that_mixture_meV_per_atom": 34}, "structure": {"cell": {"a": 4.172, "c": 10.651}, "sites": [["Y", "1a", 0, 0, 0], ["Y", "2d", "1/3", "2/3", 0.3656], ["P", "1b", 0, 0, 0.5], ["Te", "2d", "1/3", "2/3", 0.824]], "relaxed_in": "r²SCAN+rVV10", "before_relaxation": {"source": "a calculated one from the Open Quantum Materials Database", "space_group": "P-3m1", "cell": {"a": 4.182, "c": 10.726}, "sites": [["Y", "1a", 0, 0, 0], ["Y", "2d", "1/3", "2/3", 0.3664], ["P", "1b", 0, 0, 0.5], ["Te", "2d", "1/3", "2/3", 0.8235]]}}, "notes_on_the_results": {"notes": ["Through its 6 Te, Y1 shares edges with 12 Y, and corners with 6 Y (Y–Te–Y 178°). Through its 3 P and 3 Te, Y2 shares edges with 12 Y, and corners with 6 Y (Y–P/Te–Y 178 to 180°).", "No lower state came from starting with parallel or opposed spins."], "on_the_method": {"known_error": "On compounds with a large volume per atom in our tests, it missed measured formation enthalpies by 0.06 eV per atom and volumes by 1.7% on average. Its competing phases and elements may have used any of our builds. Put on one zero, their energies agreed within 0.13 meV per atom in nine of ten, but about one magnetic run in fifty ended in another state."}}, "run_times": {"relaxation_and_ground_state": ["The learned potential PET-MAD, first guess at the structure, which DFT may not use (6 atoms): 16 s on 4 vCPUs (AMD EPYC).", "r²SCAN+rVV10 single point, 7 runs (6 atoms): from 11 s (243 k-points, light settings) to 16 s (243 k-points, spin-polarised, light settings) on 4 vCPUs (Intel Xeon), summing to 97 s.", "r²SCAN+rVV10 single point, 3 runs (12 atoms, 144 k-points, spin-polarised, light settings): 6 to 11 s each on 16 vCPUs (AMD EPYC), summing to 24 s.", "r²SCAN+rVV10 relaxation (6 atoms, 243 k-points, 5 steps): 5 s on 16 vCPUs (AMD EPYC).", "r²SCAN+rVV10 single point with band energies (6 atoms, 400 k-points, bands at 192 k-points): 9 s on 16 vCPUs (Intel Xeon).", "r²SCAN+rVV10 single point with density of states (6 atoms, 144 k-points, 1,152-point k-mesh for the density of states): 12 s on 4 vCPUs (AMD EPYC).", "r²SCAN+rVV10+SOC single point with density of states (6 atoms, 144 k-points, 1,152-point k-mesh for the density of states): 13 s on 16 vCPUs (Intel Xeon).", "Together these used 22 vCPU-minutes."]}}